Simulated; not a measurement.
{"material": "amorphous In₈₀Zn₁₁Al₉ oxide", "family": "amorphous oxide semiconductors", "design": {"base": "In", "second": "Al", "second_percent": 9, "third": "Zn", "third_percent": 11, "fourth": null, "fourth_percent": 0}, "nominal_atomic_percent": {"Al": 3.68, "In": 32.72, "O": 59.1, "Zn": 4.5}, "method": "One cell of this glass, which learned potentials quenched from the melt and DFT then relaxed. One cell's values scatter about the glass's. Springs kept the hot anions from pairing. So fast a quench leaves more disorder than a real glass has, and the composition may really crystallise or unmix. VASP then calculated the cells in r²SCAN+rVV10 at one k-point, without spin. A cell counts as relaxed if no force is over 0.15 eV/Å. A learned potential proposes how the ions follow a strain or a field, and directions in which it slides are pinned. That can leave one cell's modulus a fifth too high. The moduli are Voigt's averages, an upper bound. Neighbours are counted within 1.32 times the cation's usual distance to its three nearest anions, and their means are over the cations. The mean bond length averages each kind of bond's median. The formation energy is from the elements' crystals and molecules, whose runs had their own cutoff and k-meshes, with no correction. The electrons' responses are plain r²SCAN's. ε∞ is from our DFT code, by perturbation theory on a 3×3×3 mesh, with the cells as VASP had relaxed them. The ions' part of κ is VASP's, with Born charges from a finite field at one k-point. The spectrum is VASP's, of independent electrons on a 3×3×3 mesh, with the empty bands raised by HSE06's shift. Tauc's line is fitted where α is 30,000 to 200,000 per cm, and no gap is given where it ends well below the cells' lowest transitions. The index is at 633 nm, from our DFT code's ε∞, with that spectrum's dispersion.", "check_against_measurements": {"summary": "Against measurements on dense films and bulk glasses of oxides and oxynitrides, this method's mean error, and its root-mean-square error in a change, were: density 1% low and 5% (45 cases); Young's modulus 18% low and 21% (29 cases); index 1% high and 3% (34 cases); dielectric constant κ 3% low and 37% (76 cases); Tauc gap 13% low and 23% (31 cases, and 1 with no value). Over amorphous materials of all sorts, they were 1% high and 2% for 50 bond lengths, and 1% high and 13% for 53 coordination numbers. No formation energy or thermal conductivity was compared. Those cases had ε∞ from VASP's finite field at one k-point, so the index and κ with our DFT code's ε∞ haven't been compared with measurements.", "properties": {"density": {"bar": "met", "least_change_taken_as_resolved": "12%"}, "Young's modulus": {"bar": "missed, with an error in a change of 21% (23% among films), against a bar of 11% and 64% for predicting no change", "least_change_taken_as_resolved": "26%"}, "refractive index": {"bar": "missed, with an error in a change of 4.1% among films, against a bar of 3.5% and 19% for predicting no change", "least_change_taken_as_resolved": "7%"}, "dielectric constant κ": {"bar": "missed, with an error in a change of 37% (45% among films), against a bar of 15% and 90% for predicting no change", "least_change_taken_as_resolved": "57%"}, "mean bond length": {"bar": "missed, with an error in a change of 2.7% among films, against a bar of 2% and 22% for predicting no change", "least_change_taken_as_resolved": "4%"}, "mean coordination number": {"bar": "missed, with an error in a change of 13% (15% among films), against a bar of 10% and 69% for predicting no change", "least_change_taken_as_resolved": "17%"}}}, "atoms_in_the_cell": {"Al": 3, "In": 33, "O": 59, "Zn": 5}, "density_g_per_cm3": 6.591, "youngs_modulus_gpa": 109.791, "mean_coordination": 5.341, "mean_bond_length_angstrom": 2.122, "formation_energy_ev_per_atom": -1.851, "static_dielectric_constant": 15.578, "refractive_index": 2.194, "bulk_modulus_gpa": 112.802, "shear_modulus_gpa": 41.035, "electronic_dielectric_constant": 4.478, "hse06_gap_between_levels_at_gamma_ev": 2.127, "failures": [], "structure_from_the_learned_potential": {"cubic_cell_side_angstrom": 10.938, "positions_angstrom": {"Al": [[4.351, 2.626, 6.8], [0.182, 2.776, 5.942], [9.036, 5.202, 5.538]], "In": [[6.134, 3.091, 4.136], [3.775, 5.871, 4.952], [2.912, 10.037, 7.484], [5.622, 8.427, 6.877], [8.954, 6.007, 2.208], [6.002, 8.578, 2.77], [8.339, 0.332, 10.831], [5.872, 0.032, 5.048], [0.348, 10.298, 9.289], [7.753, 3.087, 1.109], [4.346, 3.574, 1.082], [3.772, 5.641, 9.012], [5.719, 0.452, 8.47], [0.709, 7.435, 6.945], [0.266, 10.561, 5.554], [3.093, 9.337, 4.103], [0.07, 8.762, 2.109], [5.324, 0.536, 1.288], [3.507, 6.785, 1.725], [2.821, 9.79, 0.421], [8.092, 1.787, 6.705], [2.767, 2.104, 9.483], [0.772, 5.437, 3.984], [8.683, 8.602, 8.137], [6.392, 5.41, 6.951], [1.268, 4.36, 0.999], [0.368, 1.295, 1.24], [8.592, 0.056, 3.218], [2.824, 1.944, 3.823], [0.397, 6.609, 10.09], [9.067, 8.043, 4.864], [6.423, 6.121, 0.003], [10.231, 2.939, 9.34]], "O": [[9.831, 9.139, 6.459], [8.988, 9.9, 1.369], [4.863, 9.236, 0.969], [10.082, 7.352, 0.747], [5.972, 5.086, 8.994], [2.704, 5.285, 3.142], [7.892, 4.137, 6.329], [3.408, 3.759, 7.817], [1.805, 6.21, 8.449], [9.964, 6.424, 6.335], [7.259, 7.386, 1.65], [7.776, 3.791, 3.056], [1.784, 2.957, 5.275], [10.664, 8.058, 8.783], [5.984, 2.788, 10.927], [4.801, 9.437, 8.475], [5.987, 2.401, 7.529], [1.833, 8.859, 5.914], [8.345, 2.324, 8.732], [5.097, 4.307, 5.508], [4.903, 10.443, 3.229], [4.389, 7.541, 3.729], [0.251, 3.413, 7.559], [6.376, 10.876, 10.325], [1.844, 6.313, 0.617], [4.524, 7.001, 10.425], [4.577, 6.577, 6.903], [8.234, 6.183, 4.27], [0.721, 10.259, 0.676], [4.691, 2.356, 2.689], [3.026, 3.95, 10.493], [10.016, 1.419, 5.887], [1.908, 2.573, 1.911], [0.83, 1.55, 9.985], [7.372, 7.407, 6.832], [10.584, 4.555, 2.363], [4.373, 9.69, 5.834], [6.965, 10.705, 6.939], [8.123, 5.023, 0.452], [7.285, 1.047, 1.794], [4.523, 1.752, 5.257], [9.235, 10.381, 9.208], [1.088, 0.109, 7.448], [5.122, 5.393, 1.605], [10.271, 4.058, 4.973], [2.221, 9.379, 9.425], [10.929, 4.581, 10.315], [3.755, 1.134, 7.901], [3.587, 0.833, 0.135], [7.364, 7.966, 9.77], [2.305, 8.624, 2.202], [9.458, 2.083, 0.296], [10.178, 9.709, 3.865], [1.905, 0.11, 4.133], [10.593, 7.136, 3.449], [1.824, 5.896, 5.741], [7.353, 9.406, 4.169], [7.388, 1.453, 4.682], [10.169, 1.409, 2.961]], "Zn": [[6.686, 3.287, 9.167], [9.603, 3.126, 3.382], [8.465, 8.353, 0.36], [1.708, 4.592, 7.24], [5.555, 8.779, 10.144]]}}, "structure_relaxed_by_dft": {"cubic_cell_side_angstrom": 10.901, "positions_angstrom": {"Al": [[4.345, 2.636, 6.765], [0.192, 2.748, 5.928], [9.017, 5.164, 5.532]], "In": [[6.142, 3.083, 4.132], [3.77, 5.84, 4.934], [2.899, 10.023, 7.456], [5.585, 8.394, 6.86], [8.907, 5.961, 2.205], [5.99, 8.546, 2.761], [8.314, 0.35, 10.796], [5.866, 0.025, 5.038], [0.335, 10.278, 9.243], [7.702, 3.079, 1.098], [4.291, 3.58, 1.109], [3.757, 5.623, 8.968], [5.694, 0.451, 8.465], [0.697, 7.424, 6.918], [0.27, 10.524, 5.508], [3.084, 9.303, 4.083], [0.071, 8.704, 2.109], [5.294, 0.553, 1.287], [3.524, 6.786, 1.697], [2.795, 9.735, 0.408], [8.073, 1.762, 6.708], [2.744, 2.119, 9.434], [0.79, 5.391, 3.956], [8.62, 8.63, 8.085], [6.392, 5.398, 6.92], [1.261, 4.366, 0.978], [0.396, 1.283, 1.246], [8.568, 0.055, 3.211], [2.84, 1.943, 3.811], [0.4, 6.632, 10.047], [9.011, 8.005, 4.857], [6.408, 6.104, 10.877], [10.183, 2.944, 9.326]], "O": [[9.806, 9.112, 6.428], [8.945, 9.868, 1.357], [4.81, 9.156, 0.984], [10.035, 7.311, 0.755], [5.963, 5.071, 8.954], [2.728, 5.237, 3.111], [7.872, 4.091, 6.31], [3.394, 3.76, 7.785], [1.799, 6.218, 8.413], [9.914, 6.385, 6.359], [7.238, 7.35, 1.642], [7.772, 3.785, 3.042], [1.796, 2.949, 5.266], [10.597, 8.069, 8.756], [5.918, 2.754, 10.9], [4.774, 9.407, 8.453], [5.979, 2.38, 7.499], [1.821, 8.841, 5.877], [8.303, 2.3, 8.738], [5.081, 4.269, 5.51], [4.891, 10.417, 3.212], [4.388, 7.51, 3.726], [0.251, 3.384, 7.546], [6.346, 10.817, 10.318], [1.831, 6.328, 0.623], [4.496, 6.971, 10.383], [4.561, 6.547, 6.88], [8.188, 6.138, 4.272], [0.705, 10.206, 0.662], [4.698, 2.352, 2.687], [3.011, 3.957, 10.449], [9.976, 1.403, 5.859], [1.933, 2.583, 1.899], [0.822, 1.548, 9.959], [7.348, 7.397, 6.78], [10.548, 4.52, 2.341], [4.352, 9.668, 5.813], [6.961, 10.629, 6.948], [8.096, 4.992, 0.423], [7.259, 1.057, 1.806], [4.517, 1.734, 5.242], [9.184, 10.397, 9.146], [1.083, 0.141, 7.407], [5.131, 5.382, 1.593], [10.256, 4.035, 4.959], [2.198, 9.328, 9.372], [0.004, 4.598, 10.248], [3.744, 1.143, 7.875], [3.554, 0.817, 0.126], [7.332, 7.936, 9.709], [2.284, 8.585, 2.21], [9.437, 2.094, 0.323], [10.137, 9.656, 3.841], [1.9, 0.119, 4.089], [10.551, 7.084, 3.461], [1.818, 5.892, 5.71], [7.326, 9.371, 4.171], [7.382, 1.442, 4.68], [10.174, 1.377, 2.972]], "Zn": [[6.645, 3.27, 9.149], [9.589, 3.09, 3.37], [8.434, 8.324, 0.343], [1.683, 4.594, 7.21], [5.534, 8.754, 10.121]]}}, "run_times": ["melt and quench on the learned potential PET-MAD-S 1.6, 3 runs (98 to 100 atoms): 2,531 to 3,169 s each on 16 vCPUs (AMD EPYC).", "r²SCAN response to a field in our DFT code, 4 runs (98 to 100 atoms): 26 to 34 s each on one H100."]}